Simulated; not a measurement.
{"formula": "Sr2UPuO6", "space_group": "P2_1/c", "property": "magnetic ground state among collinear orders", "method": {"name": "r²SCAN+U (U = 1 eV on uranium)", "program": "dft", "known_error": "On oxides and halides of Ce and uranium we have tested it on only two measured magnets, which are too few to give its error."}, "notes": ["The moments are spins alone, and a site's is that within a sphere whose radius is about 0.4 of its atom's shortest bond.", "A label such as O1 counts that element's sites, in the structure's order.", "The values with spin–orbit coupling rest on a further run, with no atom moved and the spins started along c. All the others leave it out. A small change in an actinide's spin doesn't show that the coupling matters little.", "A partly filled 5f shell has several states in r²SCAN, and a calculation can end in one that is up to 0.1 eV per atom above the lowest, with another gap and another ranking of the magnetic orders.", "The moments on uranium and plutonium are the spins alone, without the orbital moment, which opposes the spin and is usually as large or larger. The real moments on uranium and plutonium, and their order, may be quite different, or they may vanish. With five 5f electrons plutonium's real moment is about 1 μB at most, and with six it is zero, so a larger spin here doesn't mean a larger real moment.", "r²SCAN puts the filled 5f levels of plutonium too high and the empty ones too low, so the real gap may be much wider than r²SCAN's, as it was by 1.5 to 2 eV in our tests of three dioxides.", "The ground state's two gaps alone don't show whether spin–orbit coupling has inverted the bands.", "With spin–orbit coupling a gap in r²SCAN+U is usually too narrow, unless the bands are inverted, so it needn't be nearer the real one than the gap without."], "caution": "Some of these results are doubtful; see the notes after them.", "values": {"magnetic_order": "ferromagnetic", "kind_of_order_is_decided_in_this_method": true, "net_moment_μB_per_formula_unit": 6.0, "magnetisation_T": 0.44, "site_moments_μB": {"U": 0.98, "Pu": 4.3, "O1": -0.04, "O2": -0.04, "O3": -0.05}, "with_spin_orbit": {"sizes_of_spin_moments_μB": {"U": 0.93, "Pu": 4.12}, "net_spin_moment_μB_per_formula_unit": 5.78}, "without_it_on_the_same_k_points": {"sizes_of_spin_moments_μB": {"U": 0.98, "Pu": 4.3}, "net_spin_moment_μB_per_formula_unit": 6.0}, "list_of_orders": [{"order": "parallel spins", "energy_meV_per_magnetic_atom": 0}, {"order": "spins opposed in 1/6 of the Pu–U pairs at 4.30 Å, none of the U–U pairs at 5.99 Å and none at 6.18 Å", "energy_meV_per_magnetic_atom": 4.4}, {"order": "spins opposed in 1/4 of the Pu–U pairs at 4.30 Å, none of the U–U pairs at 5.99 Å and half at 6.18 Å", "energy_meV_per_magnetic_atom": 4.6}, {"order": "Pu opposed to U (spins opposed in all of the Pu–U pairs at 4.30 Å, none of the U–U pairs at 5.99 Å and none at 6.18 Å)", "energy_meV_per_magnetic_atom": 17.7}]}, "structure": {"cell": {"a": 5.991, "b": 6.183, "c": 10.456, "beta": 124.68}, "sites": [["Sr", "4e", 0.268, 0.0472, 0.7537], ["U", "2a", 0, 0, 0], ["Pu", "2d", 0.5, 0, 0.5], ["O", "4e", 0.1286, 0.0505, 0.2381], ["O", "4e", 0.2595, 0.7146, 0.0661], ["O", "4e", 0.3419, 0.1921, 0.0511]], "relaxed_in": "r²SCAN+U (U = 1 eV on uranium)", "starting_structure": "a calculated one from the Alexandria database"}, "ground_state": {"method": "r²SCAN+U", "program": "dft", "energy_above_hull_meV_per_atom": 0}, "notes_on_the_results": {"notes": ["By their coarse meshes of k-points, the list's energies can be several meV off.", "The pairs that O bridges at over 140° are Pu–O–U at 4.30 Å (143 to 148°).", "This is the lowest state found from 16 collinear starts. The list's distances and energies, per U or Pu atom, are from rougher runs with fewer k-points, on the structure relaxed from parallel spins. With the two compared states relaxed and with the full k-points, the best other state (spins opposed in 1/3 of the Pu–U pairs at 4.30 Å, all of U–U at 5.99 Å and all at 6.18 Å) lies 4.6 meV per U or Pu atom higher. The list leaves out further states, from +4.7 up.", "The electrons with a U may settle in several states, and this is the lowest that a search found in this cell."]}}